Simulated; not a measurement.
{"fragment": "PF2", "formula": "PF2", "face": "Ru(0001)", "about": "Part of a network of reactions for the thermal atomic layer deposition of Ru on itself. The slab was cut from the crystal at rev-vdW-DF2's lattice (a = 2.711, c = 4.276 Å), and is 6.4 Å thick, with its lowest 50% of atoms held. In rev-vdW-DF2's tests of this slab with Cl, CO and an adatom, a finer k-mesh than the energies' moved an energy of adsorption by up to 0.01 eV (0.5%), a wider cell (where the site was the same) by 0.01 eV (0.6%), and more held layers by 0.07 eV (3.3%), where the percentages are of those energies' mean size.", "method": "Plane-wave PAW DFT. rev-vdW-DF2 made the structures and vibrations, from starts that learned potentials proposed, and r²SCAN+rVV10, optB88-vdW and RPBE are single points on those structures. optB88-vdW is close kin to rev-vdW-DF2, so their agreement shows little, and RPBE has no dispersion, so it binds large fragments too weakly. A star marks what is adsorbed. Each fragment is alone in its cell on a clean face, where a film that grows is crowded and rough. Energies are electronic, with no zero-point energy unless they say so. The slab is Ru64, with its lowest 32 atoms held, in a cell of 1.02 nm² by 22.5 Å, with a dipole correction. Its k-mesh is 2×2 shifted for structures and 3×3 shifted for energies, which are extrapolated from a Gaussian smearing of 0.2 eV. Each energy had a search for lower electronic states. rev-vdW-DF2's also tested for a magnet, and the other methods have spin only where it found one. Free molecules and solids were relaxed in rev-vdW-DF2 too, in cells and meshes of their own, and each method has one cutoff for them and the slab. Atoms count as bonded within 1.22 times the sum of their covalent radii plus 0.1 Å, and hollows of different stacking aren't told apart. Wavenumbers are with the slab held still, so by the reduced mass the stretch of a bond to one of its atoms is too low, by up to about half where that atom is much the lighter.", "search": "The learned potential PET-MAD relaxed 112 starts, which were made by docking it at random sites. It then tried 64 changes to the lowest. Another learned potential relaxed 144 more starts. DFT relaxed 2 of the proposed structures.", "known_errors": ["Against 9 binding energies of H, O and small molecules on Ru, Rh and Ir, derived from measurements, the mean absolute error was 0.33 eV (29% of the mean size) in rev-vdW-DF2, 0.49 (43%) in r²SCAN+rVV10, 0.33 (29%) in optB88-vdW and 0.29 (25%) in RPBE. In rev-vdW-DF2, all of them were too strong. RPBE's error is mostly that of NH₃ and two alkanes, which it binds too weakly or not at all. In rev-vdW-DF2, 7 differences between them of over 0.2 eV (0.61 on average) were 25% off, and 100% had the right sign. So rev-vdW-DF2 missed our pass mark (0.2 eV and 25%, with differences under 50% off and 85% right in sign). Trends between faces are barely tested. No measured case had a halogen, a precursor or a large ligand, or was on Mo or a compound.", "A random 75 early fragments were searched again, about three times as hard and from another seed. In rev-vdW-DF2 that found a state over 0.1 eV lower (3% of a mean formation energy) in 6 of them, by at most 0.8 eV. The larger ones among them had had about 50 to 65 starts on PET-MAD, where later ones have 112."], "first_starts_that_became_something_else_on_PET-MAD": {"PF* + F*": 16, "2 F* + P*": 1}, "formation_energy_eV": {"reaction": "2 HF(g) + PH3(g) → PF2* + 2.5 H2(g)", "rev-vdW-DF2": -2.87, "r²SCAN+rVV10": -3.18, "optB88-vdW": -2.89, "RPBE": -2.04, "range": "1.14 eV, 42% of their mean size (0.31 eV without RPBE)", "signs": "agree"}, "in_rev-vdW-DF2": {"bonded": "P to 3 Ru", "bonds_to_the_slab_Å": {"P2–Ru(s)": [2.26, 2.26, 2.98]}, "own_bonds_Å": {"F1–P2": 1.61, "P2–F3": 1.6}, "bader_charge_e": -0.16, "bader_charges_e": {"F1": -0.8, "P2": 1.43, "F3": -0.8}, "work_function_eV": {"clean": 5.3, "with_it": 5.56}, "d_band_centre_of_the_bonded_atoms_when_clean_eV": -1.46, "largest_move_of_a_slab_atom_Å": 0.08, "wavenumbers_cm-1": "47 114 118 160 227 301 405 742 782", "poses_and_their_eV_above_it_on_the_structures_mesh": [["P to 3 Ru", 0.0], ["F to 1 Ru (×2); P to 1 Ru", 1.25]], "structure_Å": "F1 0.00 0.00 2.89; P2 0.00 -1.23 1.84; F3 0.00 -2.35 2.98; Ru(s) -1.40 -1.28 0.07; Ru(s) 1.39 -1.28 0.07; Ru(s) -0.01 1.12 0.01"}, "run_times": ["a search for a fragment's poses with the learned potential PET-MAD (67 atoms): 456 s on 16 vCPUs (AMD EPYC).", "relaxations with a learned potential, and not DFT (67 atoms): 14 s on one shared H100.", "rev-vdW-DF2 relaxation of a slab, 3 runs (64 to 67 atoms): 29 to 76 s each on 16 vCPUs (AMD EPYC).", "rev-vdW-DF2 single point on a slab, with a search for lower electronic states, 3 runs (64 to 67 atoms): 16 to 341 s each on 16 vCPUs (AMD EPYC).", "r²SCAN+rVV10 single point on a slab, with a search for lower electronic states, 2 runs (64 to 67 atoms): 130 to 164 s each on 16 vCPUs (AMD EPYC).", "optB88-vdW single point on a slab, with a search for lower electronic states, 2 runs (64 to 67 atoms): 32 to 74 s each on 16 vCPUs (AMD EPYC).", "RPBE single point on a slab, with a search for lower electronic states, 2 runs (64 to 67 atoms): 24 to 48 s each on 16 vCPUs (AMD EPYC).", "rev-vdW-DF2 force constants of an adsorbate by finite differences in the DFT code (67 atoms): 273 s on 16 vCPUs (AMD EPYC)."]}